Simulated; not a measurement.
{"formula": "LiFePO4", "space_group": "Pnma", "property": "refractive index and optical absorption", "method": {"name": "r²SCAN+U by independent particles, moved to HSE06's gap, without excitons, local fields, phonons or spin–orbit coupling", "program": "dft", "known_error": "We have no test on magnets, and in our tests on 54 other crystals with direct gaps over 1.2 eV, it missed the refractive index measured below the gap by 3% on average."}, "notes": ["In a magnet one shift for all transitions is crude, and those within an ion's own shell, which colour many such crystals, are missing.", "The onsets share the error of HSE06's gap. In our tests on 44 magnetic insulators of 3d metals, HSE06 missed the measured gap, mostly an edge of absorption, by 0.7 eV on average, and was usually too wide.", "The remaining notes are on the crystal's structure and ground state.", "In our tests on oxides, the gap in r²SCAN with a U missed measured ones by 0.5 eV on average, and was about as often too wide as too narrow.", "r²SCAN+U can choose the wrong magnetic order, or give one to a crystal that really has none."], "caution": "Some of these results are doubtful; see the notes after them.", "structure": {"cell": {"a": 10.318, "b": 6.01, "c": 4.688}, "sites": [["Li", "4a", 0, 0, 0], ["Fe", "4c", 0.2186, 0.25, 0.4717], ["P", "4c", 0.4063, 0.25, 0.9169], ["O", "4c", 0.044, 0.25, 0.7102], ["O", "4c", 0.4051, 0.25, 0.2419], ["O", "8d", 0.1651, 0.5462, 0.2844]], "relaxed_in": "r²SCAN+U (U = 2.5 eV on Fe)", "starting_structure": "a measured one from the Crystallography Open Database"}, "values": {"refractive_index_at_long_wavelengths": 1.71, "electronic_permittivity": 2.91, "refractive_index_at_589_nm": 1.72, "refractive_index_at_589_nm_by_polarisation": {"along a": 1.72, "along b": 1.72, "along c": 1.73}, "birefringence_at_long_wavelengths": 0.014, "birefringence_at_589_nm": 0.013, "abbe_number": 57, "onset_of_direct_absorption_at_1_per_μm_eV": 4.29, "onset_above_band_gap_eV": 0.15, "onset_of_direct_absorption_at_10_per_μm_eV": 6.25, "direct_absorption_at_589_nm_per_μm": 0, "efficiency_of_an_ideal_solar_cell_0.5_μm_thick_by_direct_absorption_percent": 0.0}, "measured": ["Measured: refractive index 1.695 (triphylite, at 589 nm, middle principal value).", "Measured: refractive index 1.694 (triphylite, at 589 nm, least principal value).", "Measured: refractive index 1.7 (triphylite, at 589 nm, greatest principal value).", "Measured: refractive index 1.696 (triphylite, at 589 nm, least principal value).", "Measured: refractive index 1.702 (triphylite, at 589 nm, greatest principal value).", "Measured: refractive index 1.7 (triphylite, at 589 nm, middle principal value).", "Measured: size of the birefringence 0.008 (triphylite).", "Measured: size of the birefringence 0.007 (triphylite, at 589 nm)."], "ground_state": {"method": "r²SCAN+U", "program": "dft", "energy_above_hull_meV_per_atom": 0, "magnetic_order": "antiferromagnetic"}, "notes_on_the_results": {"notes": ["Every transition is moved up by 0.71 eV, which makes the least direct gap 4.18 eV, as in HSE06. The band gap in HSE06 is 4.14 eV, and without phonons nothing is absorbed between the two.", "The transition across r²SCAN+U's least direct gap, at Γ, is forbidden or nearly so: its Kane energy 2|p|²/m is under 0.01 eV. No transition at that point up to 3.0 eV higher has a mean Kane energy of 1 eV.", "Some polarisation reaches 1 per μm at 4.27 eV, but from 4.43 to 5.46 eV none does, and only at 5.56 eV do they all. By axis, it is first reached at 4.27 eV along a, 5.46 eV along b and 4.28 eV along c. In between, the strongest absorption falls back to 0.00 per μm, at 4.72 eV.", "Up to 11 eV, the mean ε₂, smoothed, has a peak of 0.84 at 6.8 eV.", "A weaker band lies below the main absorption, and the onset at 1 per μm may be either's."]}, "run_times": {"this_property": ["HSE06 single point with band energies (28 atoms, 16 k-points, bands at 4 k-points, spin-polarised): 48 s on 16 vCPUs (AMD EPYC).", "r²SCAN+U single point with independent-particle optics, 2 runs (28 atoms, 120 k-points, spin-polarised): 95 s (1 k-point for the optics, 61 empty bands) and 16 min (90 empty bands) on 16 vCPUs (AMD EPYC).", "Together these used 5.0 vCPU-hours."]}}